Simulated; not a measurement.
{"formula": "Ba3NF3", "space_group": "P2_1/m", "property": "point defect", "of": {"defect": "Ba vacancy", "site": ["Ba", "2e", 0.2247, 0.25, 0.9244]}, "method": {"name": "HSE06 supercell at one k-point, with the atoms held where r²SCAN left them after a search in PBEsol, and corrected for its size", "program": "VASP 6.6.1, with our DFT code for the band gap and the permittivities, and pydefect 0.10.1 for the correction", "known_error": "This sort of defect wasn't checked systematically, but donors' levels deeper than 0.1 eV were 0.3 eV from measured ones on average, and anion vacancies' 0.5 eV; it binds localised holes less deeply than our study in r²SCAN, by up to 2 eV in the widest gaps."}, "notes": ["At a charge of 0 or above, the vacancy's holes can bond the anions around it in many ways. So further starting structures brought those anions together, or moved one towards the empty site. The most promising new structures, if any, were also relaxed in r²SCAN, and count where it finds them clearly lower. A still lower one isn't ruled out.", "The remaining notes are on the crystal's structure and ground state.", "The gap in r²SCAN is typically 20 to 30% too narrow, by our tests."], "structure": {"cell": {"a": 7.602, "b": 4.052, "c": 10.602, "beta": 102.14}, "sites": [["Ba", "2e", 0.0831, 0.25, 0.3677], ["Ba", "2e", 0.2247, 0.25, 0.9244], ["Ba", "2e", 0.5933, 0.25, 0.3453], ["N", "2e", 0.1675, 0.25, 0.657], ["F", "2e", 0.0103, 0.25, 0.108], ["F", "2e", 0.5544, 0.25, 0.0977], ["F", "2e", 0.6478, 0.25, 0.6053]], "relaxed_in": "r²SCAN", "starting_structure": "a calculated one from the Alexandria database"}, "values": {"host_band_gap_eV": 2.27, "stable_charges": [0, -1, -2], "further_charges_may_be_stable": true, "transition_levels": [{"charges": "0/-1", "above_valence_band_eV": null, "below_conduction_band_eV": null}, {"charges": "-1/-2", "above_valence_band_eV": 0.57, "below_conduction_band_eV": 1.71}]}, "ground_state": {"method": "r²SCAN", "program": "our DFT code", "energy_above_hull_meV_per_atom": 41, "magnetic_order": "none"}, "notes_on_the_results": {"notes": ["Charges from +2 to −2 were calculated, in a supercell of 56 atoms whose images lie 11.1 Å apart. There, at one mean-value k-point, away from Γ, VASP relaxed 19 defect structures with PBEsol, and then, with r²SCAN, the best at each charge that the defect held. A relaxation stops, often at its first step in the second functional, once it is predicted to gain under 4 meV more in the first or 8 meV in the second, and that gain is counted. One that runs out of steps may have up to 50 meV left. The size correction (after Kumagai and Oba) uses a static permittivity of 14 to 37 by axis. Of three sites it is on the one that is lowest at a charge of −2, by 0.07 and 0.12 eV in PBEsol. Its other charges were started only there, and on another site its levels may differ.", "VASP then ran HSE06 on two of the defect's structures and on the perfect cell, with the atoms held. Those are the states that were stable in r²SCAN or might become so, and the hybrid hasn't tested any other charge. The valence-band top is the perfect cell's highest level, moved by r²SCAN's step from its k-point to the true top, and the gap of 2.3 eV is HSE06's by our DFT code.", "As the Fermi level rises through the gap, the defect's charge goes from 0 to −1, then −2. (0/−1) isn't settled: at a charge of 0, a further hole may well be held like the one before it, but this method can't show by how much. (−1/−2) lies 0.57 eV above the valence-band top and 1.71 eV below the conduction-band bottom. It isn't known whether the defect can turn positive.", "Counting from the valence-band top, the study from r²SCAN's energies, in the same gap, has (0/−1) not settled; (−1/−2) at 0.75 eV. That study's energy at a charge of −1 isn't plain r²SCAN's, whose self-interaction tends to spread a carrier. The trapped hole's energy is taken from its orbital, as calculated in the same structure without that carrier.", "At a charge of −2, its 6 nearest F (at first 2.67 to 2.79 Å away) move by 0.2 to 0.7 Å outwards, and its nearest N (at first 2.78 Å away) moves about 0.5 Å outwards. At a charge of −1, with one unpaired electron and 80% of the atoms' spin on one N, its 6 nearest F (at first 2.67 to 2.79 Å away) move by 0.3 to 0.7 Å outwards, and its nearest N (at first 2.78 Å away) moves about 0.55 Å outwards.", "With self-interaction taken out, the study in r²SCAN traps a hole 0.75 eV from the valence-band top, at a charge of −1. Methods can differ by half an eV or more on such a carrier, even on one structure."]}, "run_times": {"this_property": ["Our DFT code, r²SCAN single point (14 atoms, 30 k-points): 10 s on 4 vCPUs (Intel Xeon).", "Our DFT code, HSE06 single point with band energies (14 atoms, 30 k-points, bands at 5 k-points): 84 s on 16 vCPUs (AMD EPYC).", "Our DFT code, r²SCAN single point with band energies (14 atoms, 70 k-points, bands at 4 k-points): 17 s on 4 vCPUs (Intel Xeon).", "Our DFT code, r²SCAN DFPT Γ-point phonons, permittivity and Born charges with their ground state (14 atoms, 48 k-points, further k-points of its own for the field's response): 52 s on 16 vCPUs (AMD EPYC).", "pydefect, finite-size charge corrections, 22 runs: 2 to 8 s each on 4 vCPUs (AMD EPYC), summing to 75 s.", "Its runs, timed or not, include those on the perfect crystal, and the semilocal search for the defect's structures."]}}